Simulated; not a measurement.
{"formula": "Hf2CuAu", "space_group": "P4mm", "property": "surface energy and work function", "of": {"face": "(1 0 0)", "termination": "half a plane of HfCu, with HfAu at 1.69 Å beneath it as cut"}, "method": {"name": "r²SCAN on a slab", "program": "dft", "known_error": "In our r²SCAN tests, work functions were 0.2 eV too low on average and up to 0.7 (37 faces of 16 crystals), and five elements' mean surface energies within 21% of measurement; compounds' are untested."}, "notes": ["The surface stress is rough: in our test on one face of a metal, it went from 0.8 to 1.9 N/m with the mesh and the thickness.", "The cut leaves half of one plane on each side, and a face that ends in a whole plane can have very different values.", "The cut breaks 18.7 Hf–Hf (3.06 to 3.38 Å), 14.0 Hf–Cu (2.78 to 2.98 Å), 9.4 Cu–Au (2.78 Å) and 9.4 Hf–Au (2.85 Å) bonds per nm², for the two new faces together.", "The slab is bare and stoichiometric. A learned potential (PET-OMat) chose its cut and starting positions, from which r²SCAN relaxed it. A reconstruction may have been missed, and no other thickness was tried.", "The values leave out spin–orbit coupling."], "values": {"surface_energy_J_per_m2": 2.17, "work_function_eV": 3.5, "tensile_surface_stress_averaged_over_directions_N_per_m": 2.3, "outer_atoms_move_out_from_slab_middle_A": {"Cu": -0.23, "Hf": -0.22}}, "structure": {"cell": {"a": 3.376, "c": 6.326}, "sites": [["Hf", "1a", 0, 0, 0], ["Hf", "1b", 0.5, 0.5, 0.303], ["Cu", "1a", 0, 0, 0.5294], ["Au", "1b", 0.5, 0.5, 0.7541]], "relaxed_in": "r²SCAN", "starting_structure": "a calculated one from the Open Quantum Materials Database", "slab": {"atoms": 40, "thickness_A": 16.9, "surface_cell": {"a": 3.38, "b": 12.65, "gamma": 90.0}}}, "ground_state": {"method": "r²SCAN", "program": "dft", "energy_above_hull_meV_per_atom": 17, "magnetic_order": "none"}, "notes_on_the_results": {"notes": ["Another cut of this face gives 2.13 J/m², as the mean of its two sides."]}, "run_times": {"this_property": ["The learned potential PET-OMat, first guess at the structure, which DFT may not use (4 atoms): 7 s on 4 vCPUs (Intel Xeon).", "The learned potential PET-OMat, screening and relaxations of candidate slabs, 3 runs (at most 112 atoms): from 22 s (1 face) to 2.0 min (14 faces) on 16 vCPUs, summing to 3.0 min.", "r²SCAN relaxation in a fixed cell (8 atoms, 121 k-points, cell with vacuum, 4 steps): 17 s on 4 vCPUs (Intel Xeon).", "r²SCAN relaxation in a fixed cell, 3 runs (cell with vacuum): from 68 s (20 atoms, 66 k-points, 5 steps) to 1.8 min (40 atoms, 33 k-points, 6 steps) on 16 vCPUs (Intel Xeon), summing to 4.4 min.", "r²SCAN single point, 5 runs: from 49 s to 2.2 min (both of those: 4 atoms, 2,816 k-points) on 4 vCPUs (Intel Xeon), summing to 6.7 min.", "r²SCAN single point, 3 runs (cell with vacuum): from 93 s (20 atoms, 144 k-points) to 4.2 min (40 atoms, 80 k-points) on 16 vCPUs (Intel Xeon), summing to 7.5 min.", "Together these used 4.4 vCPU-hours.", "These runs were for 4 cuts of its faces together."]}}